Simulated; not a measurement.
{"formula": "Ca3GeSe4", "space_group": "Pmm2", "property": "infrared spectrum", "method": {"name": "r²SCAN+rVV10, from the harmonic vibrations at Γ and the Born charges, with the response to a field in r²SCAN", "program": "dft", "known_error": "In our tests of r²SCAN on 200 measured infrared and Raman lines of 41 crystals, half of the frequencies were within 1.6% and nine in ten within 7%, soft ones worst, but no intensity was compared with a measurement."}, "notes": ["By symmetry, the optical modes are 2A2, seen in Raman spectra alone; and 7A1 + 5B1 + 7B2, seen in both Raman and infrared spectra.", "Only a few kinds of bond are examined in naming a mode's motion, so it may also stretch others.", "The lines are at their harmonic, transverse frequencies. Stability away from Γ wasn't calculated. Intensities are areas, averaged over directions and for a mole of the formula as it's written. A relative one has the largest as 100, and is null where symmetry forbids the line. Brackets give the direction of the field that is absorbed. Only the main shares of the kinetic energy are given.", "The remaining notes are on the crystal's structure and ground state.", "The gap in r²SCAN+rVV10 is typically 20 to 30% too narrow, by our tests."], "caution": "Some of these results are doubtful; see the notes after them.", "structure": {"cell": {"a": 4.109, "b": 11.747, "c": 4.18}, "sites": [["Ca", "1a", 0, 0, 0], ["Ca", "2h", 0.5, 0.2519, 0.4945], ["Ge", "1b", 0, 0.5, 0.0365], ["Se", "1c", 0.5, 0, 0.4998], ["Se", "1d", 0.5, 0.5, 0.4382], ["Se", "2g", 0, 0.2538, 0.9961]], "relaxed_in": "r²SCAN+rVV10", "starting_structure": "a calculated one from the Open Quantum Materials Database"}, "values": {"infrared_active_lines": 19, "strongest_line_cm-1": 198, "its_intensity_km_per_mol": 581, "total_intensity_km_per_mol": 2934, "highest_polar_longitudinal_frequency_cm-1": 256, "lines": [{"frequency_cm-1": 53, "symmetry": "A1 (∥ c)", "relative_intensity": 0, "raman_active": true, "kinetic_energy": "Se 62%, Ge 26%"}, {"frequency_cm-1": 54, "symmetry": "B1 (∥ a)", "relative_intensity": 8, "raman_active": true, "kinetic_energy": "Se 77%"}, {"frequency_cm-1": 58, "symmetry": "B2 (∥ b)", "relative_intensity": 0, "raman_active": true, "kinetic_energy": "Se 67%, Ca 32%"}, {"frequency_cm-1": 59, "symmetry": "A2", "relative_intensity": null, "raman_active": true, "kinetic_energy": "Se 68%, Ca 32%"}, {"frequency_cm-1": 62, "symmetry": "B1 (∥ a)", "relative_intensity": 95, "raman_active": true, "kinetic_energy": "Ge 74%, Se 25%", "motion": "stretches Ge–Se"}, {"frequency_cm-1": 63, "symmetry": "B2 (∥ b)", "relative_intensity": 71, "raman_active": true, "kinetic_energy": "Ge 63%, Se 36%", "motion": "stretches Ge–Se"}, {"frequency_cm-1": 77, "symmetry": "B1 (∥ a)", "relative_intensity": 2, "raman_active": true, "kinetic_energy": "Se 71%, Ca 29%"}, {"frequency_cm-1": 79, "symmetry": "A1 (∥ c)", "relative_intensity": 0, "raman_active": true, "kinetic_energy": "Se 69%, Ca 30%"}, {"frequency_cm-1": 118, "symmetry": "B2 (∥ b)", "relative_intensity": 4, "raman_active": true, "kinetic_energy": "Se 74%, Ca 20%"}, {"frequency_cm-1": 131, "symmetry": "A1 (∥ c)", "relative_intensity": 2, "raman_active": true, "kinetic_energy": "Se 86%"}, {"frequency_cm-1": 151, "symmetry": "B2 (∥ b)", "relative_intensity": 20, "raman_active": true, "kinetic_energy": "Se 69%, Ca 28%"}, {"frequency_cm-1": 157, "symmetry": "A1 (∥ c)", "relative_intensity": 23, "raman_active": true, "kinetic_energy": "Ge 55%, Se 45%", "motion": "stretches Ge–Se"}, {"frequency_cm-1": 192, "symmetry": "B2 (∥ b)", "relative_intensity": 57, "raman_active": true, "kinetic_energy": "Ca 63%, Se 27%"}, {"frequency_cm-1": 196, "symmetry": "B1 (∥ a)", "relative_intensity": 94, "raman_active": true, "kinetic_energy": "Ca 66%, Se 34%"}, {"frequency_cm-1": 198, "symmetry": "A1 (∥ c)", "relative_intensity": 100, "raman_active": true, "kinetic_energy": "Ca 66%, Se 34%"}, {"frequency_cm-1": 198, "symmetry": "A2", "relative_intensity": null, "raman_active": true, "kinetic_energy": "Ca 68%, Se 32%"}, {"frequency_cm-1": 199, "symmetry": "B2 (∥ b)", "relative_intensity": 0, "raman_active": true, "kinetic_energy": "Ca 68%, Se 32%"}, {"frequency_cm-1": 200, "symmetry": "B1 (∥ a)", "relative_intensity": 5, "raman_active": true, "kinetic_energy": "Ca 69%, Se 31%"}, {"frequency_cm-1": 202, "symmetry": "A1 (∥ c)", "relative_intensity": 2, "raman_active": true, "kinetic_energy": "Ca 69%, Se 31%"}, {"frequency_cm-1": 212, "symmetry": "B2 (∥ b)", "relative_intensity": 19, "raman_active": true, "kinetic_energy": "Ca 64%, Se 33%"}, {"frequency_cm-1": 214, "symmetry": "A1 (∥ c)", "relative_intensity": 1, "raman_active": true, "kinetic_energy": "Ca 88%"}]}, "ground_state": {"method": "r²SCAN+rVV10", "program": "dft", "energy_above_hull_meV_per_atom": 36, "magnetic_order": "none"}, "notes_on_the_results": {"notes": ["The second strongest line, at 62 cm⁻¹, is 95% as strong as the strongest, so a small error could make them change places.", "The Born charges, as means over directions and each element's atoms, are 2.33 for Ca, 3.63 for Ge and −2.66 for Se. A line's dipole needn't follow from the mean Born charges, since their principal values run from 2.35 to 4.93 for Ge and from −5.00 to −1.60 for Se.", "The remaining notes are on the crystal's structure and ground state.", "The crystal's relaxation began in space group Pm with 8 atoms in the primitive cell, and ended within 0.03 Å of the higher symmetry of space group Pmm2."]}, "run_times": {"this_property": ["r²SCAN+rVV10 finite-difference Γ-point phonons with their ground state (8 atoms, 120 k-points): 1.9 min on 16 vCPUs (Intel Xeon).", "r²SCAN DFPT permittivity and Born charges with their ground state (8 atoms, 120 k-points, 200-point k-mesh for the density and further k-points of its own for the field's response): 50 s on 16 vCPUs (AMD EPYC).", "Together these used 43 vCPU-minutes."]}}